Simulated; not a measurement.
{"formula": "Ba3LaBi2O9", "space_group": "P-3m1", "property": "optical response and colour of a metal", "method": {"name": "r²SCAN", "program": "dft", "known_error": "In our tests on 21 metals, its reflectance near 633 nm missed the measured one by 4 percentage points in the median, but by 19 to 28 in copper, TiN and AuAl₂, and in an earlier test by 38 in VN."}, "notes": ["The spectrum is that of independent particles, without local fields or spin–orbit coupling. The free electrons' damping isn't calculated, but taken as 0.1 eV. The transitions between bands are smeared by 0.1 eV, and their lifetimes, which would smooth peaks and dips, are left out.", "A reflectance is a flat surface's at normal incidence, and the colour is that of its mirror reflection in daylight. They and ε are means over polarisations. The film is free-standing and has that mean ε, and the sunlight is AM1.5G. The sphere is far smaller than the wavelength, and a value for a range is a mean over photon energy.", "r²SCAN misplaces the f levels of La, so the transitions from or to them are unreliable.", "The lowest plasmon is taken as the first energy at which ε₁ rises through zero with an ε₂ under 2, or under 5 if that zero is sharp. The strongest peak of energy loss can lie far higher."], "caution": "The crystal's structure or ground state is in some doubt; see the notes after the results.", "structure": {"cell": {"a": 6.229, "c": 7.658}, "sites": [["Ba", "1a", 0, 0, 0], ["Ba", "2d", "1/3", "2/3", 0.3215], ["La", "1b", 0, 0, 0.5], ["Bi", "2d", "1/3", "2/3", 0.8353], ["O", "3e", 0.5, 0, 0], ["O", "6i", 0.1738, 0.8262, 0.6797]], "relaxed_in": "r²SCAN", "starting_structure": "a calculated one from the Alexandria database"}, "values": {"unscreened_plasma_energy_of_free_electrons_eV": 1.86, "least_unscreened_plasma_energy_over_polarisations_eV": 1.06, "polarisation_of_plasmon_and_onset": "across c", "lowest_plasmon_eV": 0.91, "interband_onset_eV": 1.53, "width_of_clear_window_above_plasmon_eV": 0.62, "reflectance_percent": {"450 nm": 16, "550 nm": 19, "633 nm": 15, "650 nm": 15}, "permittivity_at_633_nm": {"ε1": 4.7, "ε2": 1.5}, "interband_ε2": {"0.5 eV": 0.0, "0.75 eV": 0.0, "1 eV": 0.0, "1.25 eV": 0.01, "1.5 eV": 0.67, "2 eV": 1.4, "3 eV": 2.0, "5 eV": 1.4}, "colour_CIELAB": {"L*": 49, "a*": -8, "b*": 4, "C*": 9}, "sunlight_absorbed_by_an_opaque_piece_percent": 81, "daylight_through_a_10_nm_film_percent": 77, "width_of_hyperbolic_range_eV": 0.37, "absorption_of_a_small_sphere_in_water_um2_per_um3": {"400 to 700 nm": 8.4, "700 to 1350 nm": 1.9}, "mean_interband_ε2_from_800_to_2500_nm": 0.09}, "ground_state": {"method": "r²SCAN", "program": "dft", "energy_above_hull_meV_per_atom": 49, "magnetic_order": "none"}, "notes_on_the_results": {"notes": ["The free electrons' plasma energy is 1.86 eV (2.2 across c and 1.1 along c). The plasmon is given for light polarised across c, where the crystal conducts best. With the transitions between bands, the lowest plasmon lies at 0.91 eV, where that polarisation's ε₁ rises through zero and ε₂, with the free electrons' part, is 0.61. By axis, the lowest plasmons are: 0.91 eV across c and 0.43 eV along c.", "Up to 8 eV, the mean ε₂ of the transitions between bands has local peaks of 2.1 at 1.8 eV, 3.2 at 2.5 eV, 2.3 at 4.4 eV and 5.8 at 6.8 eV. For light polarised across c, the ε₂ of the transitions between bands first reaches 1 at 1.53 eV. It stays under 1 from the plasmon up to 1.53 eV, which is a clear window of 0.62 eV.", "At 633 nm, depending on the polarisation, it reflects 12% across c and 20% along c, a contrast of 8 points.", "Between 0.5 and 5 eV, a small sphere of it in water absorbs with its most prominent peak at 0.72 eV, where its cross-section for each volume is 41 μm² per μm³ and ε is −3.3 + 1.2i for the polarisation that absorbs most. The sphere's plasmon needs ε₁ near −3.5 and a small ε₂.", "From 0.48 eV to 0.85 eV the crystal is hyperbolic: ε₁ is negative for one polarisation and positive for another, and in both larger in size than ε₂. The loss matters least at 0.56 eV, where ε is −9.0 + 2.6i across c and 2.3 + 0.62i along c. Its lower end is set by the positive ε₁, and just beyond it ε is 0.83 + 1.0i along c. Its upper end is set by the negative ε₁, and just beyond it ε is −0.67 + 0.72i across c.", "The remaining notes are on the crystal's structure and ground state.", "The ground state's Fermi level lies about 1.4 eV above a gap of about 0.5 eV, with 1 electron between them for every 15 atoms.", "By the formula's charges, its Bi has a partly filled s shell, so in the real crystal those ions may split into two valences and open a gap. In our tests BaBiO₃, SrBiO₃ and BiO₂ were metals with one Bi site, but had gaps in lower forms with two."]}, "run_times": {"this_property": ["r²SCAN single point with independent-particle optics (15 atoms, 288 k-points, 167 bands, k·p interpolation between the k-points): 2.1 min on 4 vCPUs (AMD EPYC)."]}}